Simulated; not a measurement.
{"what": "Modifying a surface, as before an etch: added H, on bare Si(100), with buckled dimers (p(2×2))", "coverage": "6 H atoms in the cell, which is 5.1 per nm², or 3/4 for each (1×1) cell of the unreconstructed face", "series": "The coverage changes, through 2, 4, 6, 8, 10, 12 and 16 in the cell.", "method": "Plane-wave PAW DFT in our DFT code, with a smooth cutoff centred on 570 eV, a Γ-centred 3×3 mesh, a dipole correction, and Gaussian smearing of 0.02 eV, extrapolated to zero. Slabs and gases were relaxed in r²SCAN+rVV10. RPBE, rev-vdW-DF2 and HSE06 are single points on the r²SCAN+rVV10 structures and lattice, and of those only rev-vdW-DF2 has dispersion. The cell keeps the untreated lattice, so a modified layer can be strained. Energies have no zero-point, thermal or spin–orbit terms, and none is a barrier. Each slab's energy had a search for lower electronic states, spin-polarised ones included (a lighter one in HSE06). Each gas is the lowest of a few shapes, in each functional's own lowest spin, which needn't be the measured ground state.", "starting_surface": "H₁₆Si₅₆, over 118.2 Å². The slab was cut from the bulk crystal, with 7 atomic layers and an H-capped back. The lowest 2 layers and their H are held. The p(2×2) buckling stands in for the real face's closely related c(4×2).", "search": "Basin hopping with short anneals, on the learned potentials PET-MAD-XS and PET-MAD-S (1.6), which have no spin, tried 5,100 structures, with the added atoms on the surface, in its bonds and beneath it. The lowest structures on like materials and with other added elements were also tried here, first on a learned potential. The surface's own atoms could move, but none was added or lost. A structure didn't count if a molecule had come off (but for a hydride that hydrogen bonds hold), if two like added atoms had bonded, if one lay among the held atoms, or if it stood over 6 Å above the starting top. DFT calculated 7 of them and relaxed 3, with PET-MAD-S choosing the optimiser's steps. The lowest in this cell needn't be the real surface's form, nor one that it can reach.", "known_errors": "This kind's check against measurements passed for structures, and missed for energies and levels. In r²SCAN+rVV10, 25 bond lengths of adatoms on metals, Si and Ge were off by a mean 1.3% (0.03 Å), and the commonest site was right in all 30 layers, though for I on Ni(100) the lowest structure was a rebuilt one, and not the measured overlayer. It overbound H, O, Cl and I on metals by a mean 12% of the bond to the free atom (0.41 eV in 14 cases, against a mark of 8%), and by 28% in the four with a halogen. On those 14, rev-vdW-DF2 erred by 12% and RPBE by 5%. They take the lowest calculated coverage, which can be below the measured one. In r²SCAN+rVV10, eight changes of a work function, ionisation energy or electron affinity were off by a mean 38% (0.51 eV, against a mark of 25%), and 11 of 12 measured signs were right. The largest error was 87% (2.6 eV), for O on diamond, where the search found a rebuilt layer that the real surface needn't have. No binding energy was checked on a semiconductor. Against nine measured enthalpies of reactions among main-group gases, the bare electronic energies were off by a mean 2% (0.16 eV) in r²SCAN+rVV10, 8% in RPBE, 5% in rev-vdW-DF2 and 2% in HSE06. Against four of tungsten's fluorides, which also lack spin–orbit coupling, r²SCAN+rVV10 overbound by a mean 7% (0.9 eV). Removal energies haven't been checked against measurements, and aren't etch rates. They can jump by several eV between coverages, with how well the hole heals. Of about 1,600 whose remaining atoms another calculation also reached, a fifth were over 10% lower with the rest in its lowest known form. RPBE's removal energies can be far below the others'. In one test each on Si, TiN and HfO₂, relaxing the slabs in RPBE at its own volume raised them by 1, 5 and 19% (up to 0.65 eV), which closed under a fifth of that difference. A second search, twice as hard and from another seed, ended over 0.05 eV a cell above or below the first in 3 of 78 plain overlayers, and in 33 of 76 rebuilt layers. Those 33 differed by a median 3% of the mean reaction energy (0.04 eV), and four by over 10%. On the same structures and one k-point, VASP differed from our DFT code by a mean 0.7% in both 173 reaction energies (0.01 eV) and 100 removal energies (0.03 eV).", "lowest_structure_in_r²SCAN+rVV10": "The added atoms lie on the surface, and break none of its back bonds.", "reaction_energies_eV (negative is downhill)": [{"reaction": "1/2 H₂(g) → H(surface)", "mean_from_the_starting_surface": {"r²SCAN+rVV10": -1.07, "RPBE": -0.87, "rev-vdW-DF2": -0.93, "HSE06": -1.08}, "methods_on_its_sign": "they agree", "mean_from_4_to_6_in_the_cell": {"r²SCAN+rVV10": -1.08, "RPBE": -0.88, "rev-vdW-DF2": -0.95, "HSE06": -1.09}}, {"reaction": "H(g) → H(surface)", "mean_from_the_starting_surface": {"r²SCAN+rVV10": -3.4, "RPBE": -3.15, "rev-vdW-DF2": -3.36, "HSE06": -3.34}, "methods_on_its_sign": "they agree"}], "taking_off_an_atom": {"about": "The energy to take one atom of the surface into the gas, alone or with ligands from within 5 Å. PET-MAD-S ranked up to 12 unlike atoms that have enough within that reach, mostly with only their own and the nearest others, and DFT relaxed what the easiest of those left behind. That had no further search, so each value is an upper bound on its reaction's energy in this cell. A lone atom was taken from a modified site. Bonds and moves are net changes, since a like atom can drop into the hole. Only these products were tried.", "from_this_surface": [{"leaves_as": "SiH(g)", "its_unpaired_electrons_in_r²SCAN+rVV10": 1, "energy_eV": {"r²SCAN+rVV10": 6.71, "RPBE": 5.83, "rev-vdW-DF2": 6.22, "HSE06": 6.6}, "methods_on_the_sign": "they agree", "bonds_cut": {"Si–Si": 3, "Si–H": 1}, "its_ligands": "It had none of its 1 ligand, and took 1 from other atoms.", "atoms_tried": 11, "largest_move_of_the_rest_Å": 0.44}, {"leaves_as": "SiH₂(g)", "its_unpaired_electrons_in_r²SCAN+rVV10": 0, "energy_eV": {"r²SCAN+rVV10": 6.6, "RPBE": 5.5, "rev-vdW-DF2": 5.88, "HSE06": 6.47}, "methods_on_the_sign": "they agree", "bonds_cut": {"Si–Si": 3, "Si–H": 1}, "its_ligands": "It had 1 of its 2 ligands, and took 1 from other atoms.", "atoms_tried": 11, "largest_move_of_the_rest_Å": 0.55}, {"leaves_as": "SiH₄(g)", "its_unpaired_electrons_in_r²SCAN+rVV10": 0, "energy_eV": {"r²SCAN+rVV10": 5.83, "RPBE": 4.77, "rev-vdW-DF2": 5.17, "HSE06": 5.86}, "methods_on_the_sign": "they agree", "bonds_cut": {"Si–Si": 3, "Si–H": 3}, "its_ligands": "It had 1 of its 4 ligands, and took 3 from other atoms.", "atoms_tried": 6, "largest_move_of_the_rest_Å": 0.82}], "from_the_starting_surface": [{"leaves_as": "Si(g)", "its_unpaired_electrons_in_r²SCAN+rVV10": 2, "energy_eV": {"r²SCAN+rVV10": 6.2, "RPBE": 5.56, "rev-vdW-DF2": 5.83, "HSE06": 6.2}, "methods_on_the_sign": "they agree", "bonds_cut": {"Si–Si": 3}, "atoms_tried": 4, "largest_move_of_the_rest_Å": 0.83}]}, "the_modified_layer": {"about": "All in r²SCAN+rVV10, as means over each group. For the surface's own atoms, two numbers are the values before and after the modification. Bonds are judged by distance. A back bond joins two of the starting surface's atoms, other than H and terminal groups, and counts as broken once it's 25% longer or another atom has gone into it. ICOHP (more negative for a stronger covalent bond, and not a bond energy) and the bond order ICOBI come from our DFT code's own, still provisional projection, and compare only between bonds of the same elements. Bader's charges are left out where their basins are in doubt. Löwdin's depend on the projection, and show only trends.", "added_atoms": [{"atoms": "6 H, bonded to 1 Si", "height_over_those_Å": 1.39, "Bader_charge_e": -0.67, "Löwdin_charge_e": -0.04, "H–Si": {"length_Å": 1.493, "ICOHP_eV": -6.1, "ICOBI": 0.94}}], "lowest_and_highest_added_atom_over_the_starting_top_Å": [1.11, 1.13], "mean_distance_to_the_nearest_like_added_atom_Å": {"H": 3.48}, "the_surface's_atoms": [{"atoms": "6 Si, bonded to 1 H of the added atoms", "rise_Å": 0.1, "Bader_charge_e": [-0.01, 0.7], "change_of_Löwdin_charge_e": 0.1, "back_bonds_an_atom": {"before": 3.0, "kept": 3.0}, "kept_back_bonds": {"to": "Si", "length_Å": [2.352, 2.372], "ICOHP_eV": [-5.59, -5.35], "ICOBI": [1.001, 0.932]}}], "broken_back_bonds_in_the_cell": 0}, "levels_eV": {"about": "The edges are the highest filled and lowest empty levels on the mesh, from the vacuum over the top face. The whole slab's are often states of its untreated back. They are a thin slab's, which may be surface states, and aren't the bulk's ionisation energy or electron affinity.", "edges": {"r²SCAN+rVV10": {"before": {"whole_slab": [-5.34, -4.99]}, "after": {"whole_slab": [-5.16, -4.13]}}, "HSE06": {"before": {"whole_slab": [-5.5, -4.79]}, "after": {"whole_slab": [-5.34, -3.94]}}}, "rise_of_the_vacuum_level_over_the_held_atoms'_potential": {"r²SCAN+rVV10": -0.31, "RPBE": -0.24, "rev-vdW-DF2": -0.24, "HSE06": -0.3}}, "other_structures": {"others_that_r²SCAN+rVV10_relaxed_to_within_0.01_to_0.2_eV_a_cell": 0, "some_with_other_sites_or_bonds (which needn't be the next lowest)": [{"r²SCAN+rVV10_energy_above_this_one_eV_a_cell": 1.74, "added_atoms": "5 H bonded to 1 Si; 1 H bonded to 2 Si, with at least one of those over 0.6 Å above it. Broken bonds of the surface's own: 0."}]}, "structure": {"about": "Relaxed in r²SCAN+rVV10, in Cartesian Å, and without its 48 deepest atoms.", "cell": [[10.872, 0.0, 0.0], [0.0, 10.872, 0.0], [0.0, 0.0, 29.0]], "added": ["H 2.87 5.29 12.35", "H 8.30 10.72 12.35", "H 5.31 2.82 12.35", "H 10.77 8.28 12.35", "H 0.14 2.58 12.35", "H 2.60 0.11 12.33"], "others": ["Si 7.75 5.84 11.15", "Si 3.24 4.88 10.96", "Si 8.70 10.35 10.96", "Si 0.52 2.20 10.95", "Si 4.96 3.20 10.95", "Si 10.39 8.63 10.95", "Si 2.22 0.50 10.94", "Si 6.19 7.40 10.49", "Si 6.74 4.19 9.76", "Si 9.40 6.85 9.76", "Si 9.60 1.28 9.73", "Si 1.44 3.99 9.73", "Si 4.00 1.43 9.72", "Si 1.28 9.59 9.72", "Si 4.11 6.68 9.72", "Si 6.91 9.48 9.72", "Si 10.86 5.44 8.51", "Si 8.15 2.72 8.51", "Si 2.72 8.16 8.48", "Si 5.43 0.00 8.48", "Si 0.00 10.87 8.23", "Si 2.72 2.72 8.23", "Si 5.45 5.40 8.23", "Si 8.19 8.14 8.23"]}, "run_times": ["r²SCAN+rVV10 relaxation of the starting surface in our DFT code, with other functionals' single points (72 atoms): 426 s on 16 vCPUs (AMD EPYC).", "r²SCAN+rVV10 relaxations of a gas in our DFT code, with other functionals' single points, 6 runs (1 to 5 atoms): 29 to 682 s each on 8 vCPUs (AMD EPYC).", "r²SCAN+rVV10 relaxations with the treatment undone, in our DFT code (72 atoms): 265 s on 16 vCPUs (AMD EPYC).", "r²SCAN+rVV10 relaxations of the surfaces that products leave behind, in our DFT code, with other functionals' single points, 3 runs (71 to 76 atoms): 1,084 to 6,668 s each on 16 vCPUs (AMD EPYC, Intel Xeon).", "HSE06 single points in our DFT code, from r²SCAN+rVV10's states, 2 runs (71 to 73 atoms): 52 to 86 s each on one H200.", "basin hopping on the learned potentials PET-MAD-XS and PET-MAD-S (1.6), 2 runs (78 atoms): 988 to 1,094 s each on 16 vCPUs (AMD EPYC, Intel Xeon).", "r²SCAN+rVV10 relaxations of a coverage's candidates in our DFT code, with other functionals' single points (78 atoms): 910 s on 16 vCPUs (AMD EPYC).", "relaxations with a learned potential, and not DFT, 2 runs (78 atoms): 1 s each on one shared H100.", "HSE06 single points in our DFT code, from r²SCAN+rVV10's states (76 atoms): 31 s on one H100."]}